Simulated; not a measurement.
{"formula": "C8H8Br2CoN4", "space_group": "I4_122", "property": "dielectric response", "method": {"name": "r²SCAN+rVV10 finite displacements for the vibrations and the Born charges, by forces and Berry phases, and HSE06 perturbation theory for the electronic permittivity, at 0 K, in its magnetic order", "program": "dft", "known_error": "In our tests of this method on magnetic insulators in which HSE06 gave a value, most of them with a U, the electronic permittivity was typically 5% from the measured one (12 crystals, whose mean errors reached 10%), and the static one typically 7% (15, many measured at room temperature, whose mean errors reached 21%), but no tested crystal was molecular or hydrogen-bonded."}, "notes": ["Perturbation theory here doesn't take r²SCAN with spin, so the electronic permittivity is HSE06's, on the same structure.", "Harmonic stretches of bonds to H lie several per cent above the real ones.", "Any group that turns in the real crystal, and would add to the static permittivity, is held here in one orientation.", "The indices and the reflectance, at normal incidence, hold well below the gap and above the vibrations, and the polarisability is by Clausius and Mossotti's relation. A single permittivity is a mean over directions, and the single index and the reflectance follow from the mean electronic permittivity. The principal indices are listed lowest first, and the birefringence is their spread.", "Tensors have x along a and y in the plane of a and b, and a Born tensor is that of the atom at its site's listed position, with a row for each direction of the field. An element's sites are numbered in the structure's order.", "The listed frequencies are harmonic, at Γ and transverse, with each degenerate set given once. Stability away from Γ wasn't calculated.", "The static permittivity is for a cell that keeps its shape, so it leaves out any part from a piezoelectric strain.", "The remaining notes are on the crystal's structure and ground state.", "Without a U, the gap in r²SCAN+rVV10 of a compound with moments on an open d shell can be several times too narrow.", "r²SCAN+rVV10 can choose the wrong magnetic order, or give one to a crystal that really has none."], "caution": "Some of these results are doubtful; see the notes after them.", "structure": {"cell": {"a": 7.478, "c": 19.612}, "sites": [["Co", "4a", 0, 0, 0], ["C", "8f", 0.583, 0.25, 0.125], ["C", "8f", 0.9403, 0.25, 0.125], ["C", "16g", 0.1621, 0.679, 0.9249], ["N", "16g", 0.1418, 0.6581, 0.1743], ["H", "8f", 0.0849, 0.25, 0.125], ["H", "8f", 0.4386, 0.25, 0.125], ["H", "16g", 0.0919, 0.6141, 0.9663], ["Br", "8d", 0.2437, 0.2437, 0]], "relaxed_in": "r²SCAN+rVV10", "starting_structure": "a measured one from the Crystallography Open Database"}, "values": {"static_permittivity": 3.89, "electronic_permittivity": 3.06, "ionic_permittivity": 0.83, "refractive_index": 1.75, "principal_refractive_indices": [1.742, 1.752, 1.752], "birefringence": 0.01, "reflectance_below_the_gap": 0.074, "electronic_polarisability_Å3_per_formula_unit": 26.6, "static_permittivity_tensor": [[3.88, 0, 0], [0, 3.88, 0], [0, 0, 3.9]], "electronic_permittivity_tensor": [[3.07, 0, 0], [0, 3.07, 0], [0, 0, 3.03]], "born_charges_e": [{"site": "Co", "mean": 1.82, "tensor": [[1.89, 0.43, 0], [0.43, 1.89, 0], [0, 0, 1.66]]}, {"site": "C1", "mean": -0.33, "tensor": [[0.04, 0, 0], [0, -0.3, -0.49], [0, -0.34, -0.71]]}, {"site": "C2", "mean": 0.41, "tensor": [[0.45, 0, 0], [0, 0.34, 0.22], [0, 0.22, 0.45]]}, {"site": "C3", "mean": 0.37, "tensor": [[0.22, -0.21, -0.26], [0.12, 0.45, -0.14], [-0.21, 0.3, 0.43]]}, {"site": "N", "mean": -0.65, "tensor": [[-0.9, 0.17, -0.17], [-0.05, -0.41, 0.23], [0.07, 0.26, -0.63]]}, {"site": "H1", "mean": 0.18, "tensor": [[0.13, 0, 0], [0, 0.1, 0.03], [0, 0.01, 0.32]]}, {"site": "H2", "mean": 0.19, "tensor": [[0.16, 0, 0], [0, 0.13, 0.04], [0, -0.02, 0.28]]}, {"site": "H3", "mean": 0.16, "tensor": [[0.17, -0.03, 0.01], [-0.11, 0.21, 0.08], [0.02, 0.05, 0.1]]}, {"site": "Br", "mean": -1.12, "tensor": [[-1.2, -0.26, -0.02], [-0.26, -1.2, 0.02], [-0.09, 0.09, -0.96]]}], "infrared_active_frequencies_cm-1": [42, 62, 73, 87, 91, 120, 122, 137, 152, 158, 167, 184, 196, 228, 254, 262, 369, 380, 445, 659, 663, 695, 718, 725, 828, 832, 964, 965, 995, 1016, 1020, 1035, 1088, 1097, 1098, 1157, 1216, 1227, 1276, 1278, 1374, 1378, 1418, 1487, 1487, 1593, 1617, 1621, 3192, 3193, 3201, 3207, 3219], "permittivity_that_each_adds": [0.01, 0.02, 0.0, 0.05, 0.0, 0.12, 0.16, 0.08, 0.0, 0.11, 0.02, 0.07, 0.01, 0.06, 0.02, 0.01, 0.0, 0.01, 0.0, 0.0, 0.0, 0.0, 0.01, 0.01, 0.0, 0.0, 0.0, 0.0, 0.0, 0.0, 0.0, 0.0, 0.0, 0.0, 0.0, 0.0, 0.0, 0.0, 0.0, 0.0, 0.0, 0.0, 0.02, 0.0, 0.0, 0.0, 0.0, 0.01, 0.0, 0.0, 0.0, 0.0, 0.0], "other_optical_frequencies_cm-1": [68, 88, 95, 110, 123, 145, 154, 170, 177, 190, 198, 199, 260, 385, 457, 458, 666, 696, 699, 728, 831, 965, 999, 1000, 1022, 1036, 1041, 1088, 1091, 1101, 1162, 1166, 1231, 1281, 1378, 1427, 1428, 1490, 1593, 1595, 1626, 3199, 3199, 3202, 3208, 3208, 3220, 3220], "highest_polar_longitudinal_frequency_cm-1": 3219}, "ground_state": {"method": "r²SCAN+rVV10", "program": "dft", "energy_above_hull_meV_per_atom": 223, "magnetic_order": "antiferromagnetic"}, "notes_on_the_results": {"notes": ["Of the 0.83 that the ions add to the mean permittivity, 0.16 comes from the vibration at 122 cm⁻¹ (kinetic energy 47% Br, 28% Co and 13% C), 0.12 from that at 120 cm⁻¹ (38% Br, 29% C, 17% N and 13% Co) and 0.11 from that at 158 cm⁻¹ (41% Br, 31% C and 16% N). The polar vibrations' mean frequency, weighted by what each adds and taken over inverse squares, is 142 cm⁻¹. That leaves out those under 87 cm⁻¹, which together add only 0.03.", "The lowest optical vibration's kinetic energy is 49% Br and 28% C, and the highest one's 91% H.", "The lowest vibration at Γ, at 42 cm⁻¹, is too near zero to tell whether the crystal would distort.", "A comparison in PBEsol, with a U of 3.32 eV on Co, without dispersion forces, on the crystal relaxed again, gave no result. The electrons, or their response, did not reach self-consistency. That relaxation, and any run in PBEsol with phonons or Berry phases, count in this record's times, but not in its values."]}, "run_times": {"this_property": ["r²SCAN+rVV10 finite-difference Γ-point phonons with their ground state (46 atoms, 32 k-points, spin-polarised): 1.9 h on 16 vCPUs (AMD EPYC).", "r²SCAN+rVV10 single point with Berry-phase polarisation, 36 runs (46 atoms, 4×4×4 k-mesh, spin-polarised): 31 s to 2.4 min each on 16 vCPUs, summing to 43 min.", "HSE06 single point (46 atoms, 9 k-points, spin-polarised): 2.6 min on 16 vCPUs (Intel Xeon).", "HSE06 DFPT permittivity and Born charges with their ground state, stopped by an error (46 atoms, 9 k-points, spin-polarised): 7.9 min on 32 vCPUs (Intel Xeon).", "HSE06 DFPT permittivity and Born charges with their ground state (46 atoms, 9 k-points, spin-polarised): 23 min on 32 vCPUs (Intel Xeon).", "PBEsol+U single point, 3 runs (46 atoms, spin-polarised): from 10 s (3×3×3 k-mesh) to 23 s (75 k-points) on 16 vCPUs (AMD EPYC), summing to 48 s.", "PBEsol+U search for the lowest filling of the orbitals (46 atoms, 9 k-points, spin-polarised, light settings): 75 s on 4 vCPUs (AMD EPYC).", "PBEsol+U relaxation (46 atoms, 3×3×3 k-mesh, spin-polarised, 8 steps): 30 s on 16 vCPUs (AMD EPYC).", "PBEsol+U single point with band energies, 3 runs (46 atoms, 75 k-points, spin-polarised): from 57 s (bands at 48 k-points) to 72 s (bands at 58 k-points) on 16 vCPUs (AMD EPYC), summing to 3.1 min.", "PBEsol+U DFPT Γ-point phonons, permittivity and Born charges with their ground state, with its SCF unconverged, 2 runs (46 atoms, 32 k-points, spin-polarised): 16 min to 3.5 h each on 16 vCPUs.", "Together these used 120 vCPU-hours."]}}